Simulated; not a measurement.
{"property": "core-level binding energies and their shifts (XPS)", "surface": "bare α-Al₂O₃(0001)", "species": "SiHMe3 (trimethylsilane), after a reaction on the surface. It is split into C2H7Si (bonded to the surface's Al and O) and CH3 (bonded to the surface's Al). Within the adsorbate 1 Si–C bond opened. Within the slab 1 Al–O bond opened.", "structure_from": "r²SCAN+rVV10 in our DFT code relaxed it, after a search with a learned potential. That search was for the whole adsorbate and met this product on the way, so other products may lie lower, and the barrier to it wasn't calculated. In that functional it lies at -1.24 eV from the clean slab and the free adsorbate.", "series": ["Core levels of the products of the adsorption of trimethylsilyl compounds, Me3SiX, on bare α-Al₂O₃(0001), changing the group X", "Core levels of the products of the adsorption of the methylsilanes on bare α-Al₂O₃(0001), changing the number of methyl groups", "Core levels of the products of the adsorption of SiHMe3 on bare oxides, changing the oxide", "Core levels of the products of the adsorption of SiHMe3 on α-Al₂O₃(0001), changing how the surface is ended"], "slab": "The slab was cut from the bulk crystal, with 4 Al–O₃–Al layers, of which the lowest is held. Its back is bare and relaxed. Here its cell has 56 Al, 84 O, Si, 10 H and 3 C in all, on 1.37 nm², which makes 0.73 of the added species per nm².", "definition": "A binding energy is the energy that takes one electron out of that atom's core shell, with the other electrons relaxed and the nuclei held, as in the main line of an X-ray photoelectron spectrum (XPS). It counts from the clean face's vacuum level, with the substrate's own lines held where they are on the clean face, as spectra are aligned in practice. A measured spectrum counts from the sample's Fermi level, and so lies several eV lower, so it's the distances between the lines here, the substrate's included, that compare with one. A shift is this line less the other, so that a positive one is a higher binding energy. Its initial-state part is the change in the depth of the shell's Kohn–Sham level without a hole, and its final-state part is the rest, which is negative where the hole is better screened. Satellites, multiplets and vibrations are left out.", "method": "Plane-wave PAW DFT in VASP 6.6.1, in r²SCAN, HSE06 and PBEsol, all on that one structure, with a cutoff of 450 eV, real-space projectors, Gaussian smearing of 0.05 eV, the Γ point, and the Coulomb kernel cut off across the vacuum. The PAW files are Al_GW, O, Si_GW, H and C. Each energy is the difference of two self-consistent total energies, with and without the hole (ΔSCF). The hole is spherical and has no spin, and the rest of the core is frozen. The runs have no spin. The electron leaves the slab. Our own classical correction turns the thin slab, with a hole in every cell, into a thick solid with one hole. It treats the hole as a charge in a layered dielectric (after Komsa and Pasquarello, Phys. Rev. Lett. 110, 095505, 2013), whose permittivity is the slab's own answer to a field in r²SCAN. With a hole the bands' fillings are held, with few or no empty bands, so VASP's warnings of too few bands and of their order are expected. The energy is minimised until a step gains under 3 meV, or for at most 16 steps (twice, if those still gain over 30), in PBEsol from the ground state's orbitals, and then in each other functional from the last one's. That aims at the state which grows out of the ground state, though where the hole pulls an empty level down, electrons can drift into it. Charges are Bader's, from critic2, and count the hole's own. They're only a rough guide to a shift, since a hole makes its atom's basin swell, and the border between two atoms of one element moves easily. So a species' gain of Bader electrons overstates what the hole draws from the slab, most of all where its atom is bonded to the surface. A bond here is a distance within about 0.4 Å of the sum of two covalent radii. For H that is 0.3 Å, so a line's fragment may be named without an H that bridges to the surface.", "scale": "The calculation gives only differences, so each functional is made to match one measured line of each element, which no shift depends on: Si 2p3/2 at 107.1 eV in SiH4 gas (our estimate from the 107.3 eV that Ozaki et al., 2016 give for Si 2p, which we take for the doublet's centre); C 1s at 290.84 eV in CH4 gas (as given by Wang and Chong, 2025); O 1s at 539.9 eV in H2O gas (as given by Ozaki et al., 2016); Al 2p3/2 at 72.7 eV from the Fermi level in aluminium (as given by Preobrajenski et al., 2021), with HSE06 made to match r²SCAN on AlCl3 gas instead. ", "known_errors": "Our lab check was on OH, water and small molecules on oxides, half of them on TiO₂. r²SCAN missed 14 measured shifts between two lines of one element in one sample by 0.30 eV on average, or 11% of their mean size (HSE06 by 0.31 eV and PBEsol by 0.29 eV), and by 1.1 at most, and had the right sign in 14 of the 14 of 0.2 eV or more. It missed 4 distances between lines of unlike elements by 0.34 eV on average, or 0.16% (HSE06 by 0.26 eV and PBEsol by 0.53 eV), and by 0.5 at most. That met our own marks. It had no case like this one, with such a species on this sort of substrate, so these values' errors may be larger. The scale of Al is set in a metallic crystal, and carries over to other materials less well. On such scales r²SCAN's binding energies of gases were off from measurements by -0.1 to +0.1 eV for Sn, -1.2 to -0.3 eV for Ti, -1.1 to -0.3 eV for Cr, +0.3 to +0.4 eV for Fe and +0.2 to +0.9 eV for Co (at most 0.3%), and no other element was tested. A distance between such a line and another element's has that error too, and shifts between like compounds should be surer. On the molecules by which we chose the PAW files, r²SCAN's shifts differed on average from those of all-electron PySCF, whose whole core relaxes, by 0.18 eV for Si (7%; 6 molecules; 0.11 eV in the final-state part alone), 0.05 eV for C (1%; 10 molecules; 0.03 eV in the final-state part alone), 0.03 eV for O (2%; 8 molecules; 0.05 eV in the final-state part alone) and 0.15 eV for Al (6%; 6 molecules; 0.09 eV in the final-state part alone). In tests on a few insulators and semiconductors, a line moved by 0.03 eV on average and 0.16 at most with the holes twice as far apart, at the same coverage (21 holes, in PBEsol); by 0.03 eV on average and 0.10 at most with a thicker slab (9 holes, in PBEsol); by 0.01 eV on average and 0.08 at most with a finer k-mesh (15 holes, in PBEsol); by 0.03 eV on average and 0.13 at most with a cutoff of 600 eV and exact projectors (9 holes, in r²SCAN). Between our thin slabs of one compound, the distance of the substrate's own lines from each other varies by up to about 0.4 eV (0.7 in SrTiO₃). No shift of a surface species from a free molecule was checked against measurements, and such a one also has the error of the face's vacuum level. The lines are for this coverage, and include the field of the species in the other cells. In three PBEsol tests outside metals, a quarter of the coverage moved a line by 0.14 to 0.37 eV, or 14 to 27% of the species' change to the vacuum level. A line also depends on its structure: bonds 0.02 Å shorter moved one molecule's Hf 4f by 0.22 eV.", "substrate": {"about": "Its own lines are of a hole on one atom near the clean slab's middle, which is only 3 Å under its outermost atoms, moved by their initial-state shifts to the mean of that element's atoms there.", "binding_energy_eV": {"Al 2p3/2": {"r²SCAN": 78.69, "HSE06": 78.57, "PBEsol": 78.47}, "O 1s": {"r²SCAN": 535.34, "HSE06": 535.24, "PBEsol": 535.46}}, "electronic_permittivity_in_the_slab's_middle_in_r²SCAN": 3.2, "change_of_the_vacuum_level_from_the_clean_face's_in_r²SCAN_eV": -0.1}, "lines": [{"line": "Si 2p3/2", "atom": "Si1", "which_is": "Si in C2H7Si, bonded to H and 2 C, and to O of the surface", "atoms_like_it_with_itself": 1, "bond_lengths_ang": {"H": [1.57], "C": [1.86, 1.86], "surface O": [1.68]}, "height_over_the_clean_face's_outermost_heavy_atom_ang": 1.8, "binding_energy_eV": {"r²SCAN": 106.84, "HSE06": 106.88, "PBEsol": 106.75}, "shifts": [{"from": "free SiHMe3's Si bonded to H and 3 C", "eV": {"r²SCAN": 0.87, "HSE06": 0.89, "PBEsol": 0.75}, "initial-state_part_in_r²SCAN_eV": 1.88, "final-state_part_in_r²SCAN_eV": -1.01}], "in_r²SCAN": {"bader_charge_without_and_with_the_hole_e": [2.86, 2.1], "species'_gain_of_bader_electrons_with_the_hole": 0.31, "correction_for_the_hole's_images_already_included_eV": 2.46}}, {"line": "C 1s", "atom": "C2", "which_is": "C in CH3, bonded to 3 H, and to Al of the surface", "atoms_like_it_with_itself": 1, "bond_lengths_ang": {"H": [1.09, 1.1, 1.1], "surface Al": [1.97]}, "height_over_the_clean_face's_outermost_heavy_atom_ang": 2.6, "binding_energy_eV": {"r²SCAN": 288.12, "HSE06": 288.14, "PBEsol": 288.24}, "shifts": [{"from": "free SiHMe3's C bonded to 3 H and Si", "eV": {"r²SCAN": -1.81, "HSE06": -1.8, "PBEsol": -1.75}, "initial-state_part_in_r²SCAN_eV": -0.78, "final-state_part_in_r²SCAN_eV": -1.03}], "in_r²SCAN": {"bader_charge_without_and_with_the_hole_e": [-0.69, -1.35], "species'_gain_of_bader_electrons_with_the_hole": 0.16, "correction_for_the_hole's_images_already_included_eV": 2.55}}, {"line": "C 1s", "atom": "C3", "which_is": "C in C2H7Si, bonded to 3 H and Si", "atoms_like_it_with_itself": 2, "bond_lengths_ang": {"H": [1.09, 1.09, 1.09], "Si": [1.86]}, "height_over_the_clean_face's_outermost_heavy_atom_ang": 2.8, "binding_energy_eV": {"r²SCAN": 289.34, "HSE06": 289.36, "PBEsol": 289.37}, "shifts": [{"from": "free SiHMe3's C bonded to 3 H and Si", "eV": {"r²SCAN": -0.58, "HSE06": -0.58, "PBEsol": -0.61}, "initial-state_part_in_r²SCAN_eV": 0.42, "final-state_part_in_r²SCAN_eV": -1.0}], "in_r²SCAN": {"bader_charge_without_and_with_the_hole_e": [-0.78, -1.43], "species'_gain_of_bader_electrons_with_the_hole": 0.12, "range_of_the_like_atoms'_initial-state_shifts_from_this_one_eV": [0.0, 0.09], "correction_for_the_hole's_images_already_included_eV": 2.57}}, {"line": "O 1s", "atom": "O4", "which_is": "surface O bonded to 2 Al, and to Si of the species", "atoms_like_it_with_itself": 1, "bond_lengths_ang": {"Al": [1.93, 1.99], "species Si": [1.68]}, "height_over_the_clean_face's_outermost_heavy_atom_ang": 0.4, "binding_energy_eV": {"r²SCAN": 536.82, "HSE06": 536.73, "PBEsol": 536.85}, "shifts": [{"from": "the substrate's own line", "eV": {"r²SCAN": 1.48, "HSE06": 1.49, "PBEsol": 1.39}, "initial-state_part_in_r²SCAN_eV": 1.44, "final-state_part_in_r²SCAN_eV": 0.04}], "in_r²SCAN": {"bader_charge_without_and_with_the_hole_e": [-1.67, -0.98], "correction_for_the_hole's_images_already_included_eV": 2.33}}, {"line": "Al 2p3/2", "atom": "Al5", "which_is": "surface Al bonded to 3 O, and to C of the species", "atoms_like_it_with_itself": 1, "bond_lengths_ang": {"O": [1.73, 1.74, 1.93], "species C": [1.97]}, "height_over_the_clean_face's_outermost_heavy_atom_ang": 0.7, "binding_energy_eV": {"r²SCAN": 77.99, "HSE06": 77.92, "PBEsol": 77.92}, "shifts": [{"from": "the substrate's own line", "eV": {"r²SCAN": -0.7, "HSE06": -0.65, "PBEsol": -0.56}, "initial-state_part_in_r²SCAN_eV": -0.95, "final-state_part_in_r²SCAN_eV": 0.25}], "in_r²SCAN": {"bader_charge_without_and_with_the_hole_e": [2.43, 2.78], "correction_for_the_hole's_images_already_included_eV": 2.33}}, {"line": "Al 2p3/2", "atom": "Al6", "which_is": "surface Al bonded to 3 O and H", "atoms_like_it_with_itself": 1, "bond_lengths_ang": {"O": [1.7, 1.71, 1.72], "H": [1.78]}, "height_over_the_clean_face's_outermost_heavy_atom_ang": 0.2, "binding_energy_eV": {"r²SCAN": 78.74, "HSE06": 78.7, "PBEsol": 78.59}, "shifts": [{"from": "the substrate's own line", "eV": {"r²SCAN": 0.04, "HSE06": 0.12, "PBEsol": 0.12}, "initial-state_part_in_r²SCAN_eV": -0.19, "final-state_part_in_r²SCAN_eV": 0.23}], "in_r²SCAN": {"bader_charge_without_and_with_the_hole_e": [2.45, 2.85], "correction_for_the_hole's_images_already_included_eV": 2.24}}, {"line": "Al 2p3/2", "atom": "Al7", "which_is": "surface Al bonded to 5 O", "atoms_like_it_with_itself": 1, "bond_lengths_ang": {"O": [1.82, 1.86, 1.86, 1.87, 1.88]}, "height_over_the_clean_face's_outermost_heavy_atom_ang": -1.5, "binding_energy_eV": {"r²SCAN": 78.97, "HSE06": 78.87, "PBEsol": 78.76}, "shifts": [{"from": "the substrate's own line", "eV": {"r²SCAN": 0.28, "HSE06": 0.29, "PBEsol": 0.28}, "initial-state_part_in_r²SCAN_eV": 0.15, "final-state_part_in_r²SCAN_eV": 0.13}], "in_r²SCAN": {"bader_charge_without_and_with_the_hole_e": [2.51, 2.95], "correction_for_the_hole's_images_already_included_eV": 2.14}}], "agreement_of_the_functionals": {"shifts_whose_sign_they_agree_on": 6, "shifts_whose_sign_they_disagree_on": 0, "other_shifts_within_0.1_eV_of_zero_in_one_or_more": 1, "their_mean_span": "0.08 eV, or 10% of the shifts' mean size"}, "clean_face's_top_atoms'_binding_energies_in_r²SCAN_eV": ["Al bonded to 3 O, 0.0 Å deep: 79.04", "O bonded to 3 Al, 0.1 Å deep: 535.48", "Al bonded to 6 O, 1.0 Å deep: 78.19", "Al bonded to 6 O, 1.3 Å deep: 78.65"], "structure": {"about": "In Å, with z along the outward normal. The atoms with lines are numbered, and the rest of the species and the slab's nearest atoms follow.", "cell_ang": [[12.576, 0.0, 0.0], [-6.288, 10.891, 0.0], [0.0, 0.0, 21.0]], "atoms": ["Si1 0.00 0.00 0.00", "C2 -2.92 1.02 0.73", "C3 0.35 1.55 0.96", "O4 -0.69 0.34 -1.49", "Al5 -2.51 0.91 -1.19", "Al6 2.19 -0.76 -1.66", "Al7 -0.48 -1.38 -3.29", "H 1.47 -0.54 -0.04", "C -0.77 -1.45 0.87", "H -1.84 -1.54 0.66", "H -0.64 -1.35 1.95", "H -0.27 -2.36 0.54", "H -3.79 0.38 0.91", "H -3.26 2.05 0.92", "H -2.21 0.79 1.52", "H -0.42 2.30 0.82", "H 0.45 1.33 2.02", "H 1.30 1.96 0.61", "O 3.75 -1.34 -1.98", "O 1.91 0.88 -2.03", "O 0.89 -1.79 -2.09", "O -2.55 2.43 -2.02", "O -3.52 -0.21 -2.04", "O -0.09 -2.92 -4.18", "O 0.64 -0.13 -4.10", "O -2.04 -0.83 -4.15", "O -1.62 -2.18 -2.03", "Al 0.38 1.33 -2.84", "O 0.02 2.86 -1.98", "Al 1.33 -3.36 -2.87", "Al -3.16 -1.74 -2.85", "O -5.19 1.77 -1.97", "O -0.99 1.76 -4.08", "O 3.50 0.24 -4.14", "O 2.42 -2.40 -4.15", "Al -4.06 2.86 -2.86", "Al -1.39 -3.85 -1.89", "Al 4.90 -0.24 -2.84", "O 2.82 -3.76 -1.97", "O 4.49 1.29 -1.98", "Al 4.00 -2.82 -3.12", "Al 3.09 1.82 -3.14"]}, "run_times": ["the ground state of a slab in VASP, in PBEsol and then r²SCAN and then HSE06, with its answer to a field (154 atoms): 1,512 s on 16 vCPUs (AMD EPYC).", "a core hole of a slab in VASP, in PBEsol and then r²SCAN and then HSE06, 7 runs (154 atoms): 762 to 1,165 s each on 16 vCPUs (AMD EPYC)."]}